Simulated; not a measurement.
{"formula": "SrRh2SiAs", "space_group": "I4mm", "property": "orbital make-up of the electronic states", "method": {"name": "r²SCAN, with Löwdin's projections of the states", "program": "our DFT code", "known_error": "In our tests on 61 crystals, our DFT code and VASP agreed within 0.05 eV on a centre and 1 point on a share nine times in ten, but another choice of orbitals often changes a share by 10 to 60% of itself, and typically moves a centre by 0.1 eV, or by 0.3 for an early metal's d and 0.7 for a metal's p."}, "notes": ["Our DFT code projects the states on free atoms' orbitals, made orthogonal by Löwdin's method, and our own script averages over energy, so counts and shares are approximate.", "A shell's centre is the mean energy of the middle 80% of its filled states, over all its element's atoms, and its marks are the means around their 10% and 90% points. Its count includes its share of the bonds, so a formally empty shell has one too.", "Energies are from the Fermi level, and states are counted down to −12 eV, or −17 for Si 3p, As 4s and As 4p. A shell may have gaps between its marks, so its centre is a mean and needn't be a level. Weight in a distant band can pull a mark far out, and the centre too.", "Densities of states are of both spins, and are converged to about 5%, except beside narrow peaks and in dips. Those at the Fermi level are averaged over about 0.1 eV, so beside a steep edge they take in its tail.", "The rest of the states lies in shells that aren't named, such as most elements' outer s, or in no orbital, as between the atoms. Most metals' empty p shells aren't projected on, so their neighbours' counts and shares take in part of that weight.", "The empty d shell of Sr is projected on for the shares, and not for the counts.", "The d shell of Sr is wide enough to take in part of the neighbours' states, so its weight at the Fermi level can be too high."], "values": {"filled_shells": {"Rh 4d": {"electrons_per_atom": 8.4, "centre_eV": -3.34, "lower_mark_eV": -5.4, "upper_mark_eV": -1.5}, "Si 3p": {"electrons_per_atom": 2.8, "centre_eV": -3.99, "lower_mark_eV": -5.9, "upper_mark_eV": -1.4}, "As 4s": {"electrons_per_atom": 1.6, "centre_eV": -12.07, "lower_mark_eV": -12.6, "upper_mark_eV": -6.7}, "As 4p": {"electrons_per_atom": 3.8, "centre_eV": -4.26, "lower_mark_eV": -5.9, "upper_mark_eV": -1.1}}, "states_at_the_fermi_level_per_eV_per_atom": 0.53, "mean_states_per_eV_per_atom_in_ranges_from_the_fermi_level": {"−1.5 to 0 eV": 0.39, "−0.3 to 0 eV": 0.41, "0 to 0.3 eV": 0.58, "0 to 1.5 eV": 0.53}, "shares_at_the_fermi_level_percent": {"Rh 4d": 53, "As 4p": 18, "Sr 4d": 14, "Si 3p": 7, "As 4s": 1, "the rest": 7}, "states_at_the_fermi_level_per_eV_per_atom_of_its_element": {"Sr 4d": 0.37, "Rh 4d": 0.7, "Si 3p": 0.18, "As 4s": 0.014, "As 4p": 0.49}}, "structure": {"cell": {"a": 4.137, "c": 10.796}, "sites": [["Sr", "2a", 0, 0, 0], ["Rh", "4b", 0, 0.5, 0.2465], ["Si", "2a", 0, 0, 0.6414], ["As", "2a", 0, 0, 0.3754]], "relaxed_in": "r²SCAN", "starting_structure": "a calculated one from the Open Quantum Materials Database"}, "ground_state": {"method": "r²SCAN", "program": "our DFT code", "energy_above_hull_meV_per_atom": 50, "magnetic_order": "none"}, "notes_on_the_results": {"notes": ["Within 1.5 eV of the Fermi level the density of states, per eV and atom and averaged over about 0.1 eV, is highest (0.95) at +0.50 eV. It stays above half of that from −0.08 to +0.72 eV. Within 1.5 eV of the Fermi level it is lowest (0.26) at −0.60 eV."]}, "run_times": {"this_property": ["Our DFT code, r²SCAN single point with density of states, 2 runs (5 atoms, 9×9×9 k-mesh, 17×17×17 k-mesh for the density of states): 46 to 58 s each on 4 vCPUs (AMD EPYC).", "Of these, the runs added for the analysis of the shells (methods run: r²SCAN) used 3.9 vCPU-minutes.", "Of these, the runs added for the analysis of the Fermi level (methods run: r²SCAN) used 3.1 vCPU-minutes.", "A calculation may also rest on runs that weren't added for it."]}}